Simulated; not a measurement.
{"formula": "TaCrNi14", "space_group": "P4/mmm", "property": "orbital make-up of the electronic states", "method": {"name": "r²SCAN, with Löwdin's projections of the states", "program": "our DFT code", "known_error": "In our tests on 61 crystals, our DFT code and VASP agreed within 0.05 eV on a centre and 1 point on a share nine times in ten, but another choice of orbitals often changes a share by 10 to 60% of itself, and typically moves a centre by 0.1 eV, or by 0.3 for an early metal's d and 0.7 for a metal's p."}, "notes": ["Our DFT code projects the states on free atoms' orbitals, made orthogonal by Löwdin's method, and our own script averages over energy, so counts and shares are approximate.", "A shell's centre is the mean energy of the middle 80% of its filled states, over all its element's atoms, and its marks are the means around their 10% and 90% points. Its count includes its share of the bonds, so a formally empty shell has one too.", "Energies are from the Fermi level, and states are counted down to −12 eV, or −17 for Ta 5d and Cr 3d. A shell may have gaps between its marks, so its centre is a mean and needn't be a level. Weight in a distant band can pull a mark far out, and the centre too.", "Densities of states are of both spins, and are converged to about 5%, except beside narrow peaks and in dips. Those at the Fermi level are averaged over about 0.1 eV, so beside a steep edge they take in its tail.", "The rest of the states lies in shells that aren't named, such as most elements' outer s, or in no orbital, as between the atoms. Most metals' empty p shells aren't projected on, so their neighbours' counts and shares take in part of that weight.", "These states are calculated without spin–orbit coupling, which would split Ta 5d.", "The remaining notes are on the crystal's structure and ground state.", "r²SCAN puts the magnetic metals Cr, Fe and Co too low in energy beside many of their compounds, so one that has been made can seem unstable, most of all where that element is among its competing phases.", "r²SCAN can give a metal moments that are too large, or that the real one lacks, and can choose the wrong order."], "caution": "The crystal's structure or ground state is in some doubt; see the notes after the results.", "values": {"filled_shells": {"Ta 5d": {"electrons_per_atom": 4.2, "centre_eV": -3.71, "lower_mark_eV": -5.4, "upper_mark_eV": -1.3}, "Cr 3d": {"electrons_per_atom": 5.1, "centre_eV": -2.4, "lower_mark_eV": -4.7, "upper_mark_eV": -0.4}, "Ni 3d": {"electrons_per_atom": 8.8, "centre_eV": -2.24, "lower_mark_eV": -4.2, "upper_mark_eV": -0.7}}, "states_at_the_fermi_level_per_eV_per_atom": 1.2, "mean_states_per_eV_per_atom_in_ranges_from_the_fermi_level": {"−1.5 to 0 eV": 1.75, "−0.3 to 0 eV": 1.08, "0 to 0.3 eV": 1.12, "0 to 1.5 eV": 0.69}, "shares_at_the_fermi_level_percent": {"Ni 3d": 87, "Cr 3d": 6, "Ta 5d": 1, "the rest": 5}, "states_at_the_fermi_level_per_eV_per_atom_of_its_element": {"Ta 5d": 0.29, "Cr 3d": 1.23, "Ni 3d": 1.19}}, "structure": {"cell": {"a": 5.002, "c": 7.054}, "sites": [["Ta", "1a", 0, 0, 0], ["Cr", "1c", 0.5, 0.5, 0], ["Ni", "1b", 0, 0, 0.5], ["Ni", "1d", 0.5, 0.5, 0.5], ["Ni", "2e", 0, 0.5, 0.5], ["Ni", "2f", 0, 0.5, 0], ["Ni", "8r", 0.2522, 0.2522, 0.2568]], "relaxed_in": "r²SCAN", "starting_structure": "a calculated one from the Alexandria database"}, "ground_state": {"method": "r²SCAN", "program": "our DFT code", "energy_above_hull_meV_per_atom": 38, "magnetic_order": "ferrimagnetic", "kind_of_order_is_decided_in_this_method": false}, "notes_on_the_results": {"notes": ["Within 1.5 eV of the Fermi level the density of states, per eV and atom and averaged over about 0.1 eV, is highest (2.54) at the lower end of that range. Within 1.5 eV of the Fermi level it is lowest (0.46) at +0.50 eV.", "The remaining notes are on the crystal's structure and ground state.", "The magnetic order is undecided, since the lowest states are too close to rank with confidence.", "In its magnetic order, a distortion shifts atoms by up to 0.01 Å, which is averaged out in the structure that is given."]}, "run_times": {"this_property": ["Our DFT code, r²SCAN single point with density of states (32 atoms, 147 k-points, 845-point k-mesh for the density of states, spin-polarised): 3.7 min on 16 vCPUs (AMD EPYC)."]}}